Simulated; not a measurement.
{"formula": "Ca5Pd2Au2", "space_group": "Cmce", "property": "Bader charges", "method": {"name": "r²SCAN, with Bader's analysis of the density", "program": "our DFT code", "known_error": "In our tests on over 100 crystals, our DFT code's and VASP's mean charges of an element differed by 0.01 e in the median, and by about 0.3 e at most, in perchlorates, where our DFT code's match a calculation with all the electrons."}, "notes": ["Sites are numbered by element in the order of the structure's list, and are given only where an element's atoms differ by 0.05 e or more.", "A Bader charge is not an oxidation state: in a salt it's usually smaller, and in an alloy it also counts how the atoms share the space.", "Our own script averages the atoms' charges, and gives any maximum of the density on a bond between two like atoms of a non-metal or metalloid to those atoms.", "Electrons between the atoms, as in an electride, count as an atom's unless the density has a maximum there.", "The values leave out spin–orbit coupling."], "structure": {"cell": {"a": 15.21, "b": 7.751, "c": 7.779}, "sites": [["Ca", "4a", 0, 0, 0], ["Ca", "16g", 0.1347, 0.1707, 0.3336], ["Pd", "8f", 0, 0.1241, 0.6248], ["Au", "8d", 0.2023, 0, 0]], "relaxed_in": "r²SCAN", "starting_structure": "a calculated one from the Alexandria database"}, "values": {"mean_charges_e": {"Ca": 1.34, "Pd": -1.7, "Au": -1.65}, "charges_of_unlike_sites_e": {"Ca1": 1.29, "Ca2": 1.35}, "mean_basin_volumes_Å3": {"Ca": 15.0, "Pd": 35.5, "Au": 41.7}}, "ground_state": {"method": "r²SCAN", "program": "our DFT code", "energy_above_hull_meV_per_atom": 25, "magnetic_order": "none"}, "run_times": {"this_property": ["Our DFT code, r²SCAN single point with Bader charges (18 atoms, 200 k-points): 37 s on 16 vCPUs (Intel Xeon)."]}}